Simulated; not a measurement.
{"material": "amorphous Al₆₃Si₂₇B₁₀ oxide", "family": "silicate glasses and oxynitrides", "design": {"base": "Al", "second": "Si", "second_percent": 27, "third": "B", "third_percent": 10, "fourth": null, "fourth_percent": 0, "nitrogen": 0}, "nominal_atomic_percent": {"Al": 23.91, "B": 3.8, "O": 62.05, "Si": 10.25}, "method": "One cell of this glass, which learned potentials quenched from the melt and DFT then relaxed. One cell's values scatter about the glass's. Springs kept the hot anions from pairing. So fast a quench leaves more disorder than a real glass has, and the composition may really crystallise or unmix. VASP then calculated the cells in r²SCAN+rVV10 at one k-point, without spin. A cell counts as relaxed if no force is over 0.15 eV/Å. A learned potential proposes how the ions follow a strain or a field, and directions in which it slides are pinned. That can leave one cell's modulus a fifth too high. The moduli are Voigt's averages, an upper bound. Neighbours are counted within 1.32 times the cation's usual distance to its three nearest anions, and their means are over the cations. The mean bond length averages each kind of bond's median. The formation energy is from the elements' crystals and molecules, whose runs had their own cutoff and k-meshes, with no correction. The electrons' responses are plain r²SCAN's. The spectrum is of independent electrons on a finer mesh, with the empty bands raised by HSE06's shift. Tauc's line is fitted where α is 30,000 to 200,000 per cm, and no gap is given where it ends well below the cells' lowest transitions. The index is at 633 nm, from ε∞ in a finite field, with that spectrum's dispersion.", "check_against_measurements": {"summary": "Against measurements on dense films and bulk glasses of oxides and oxynitrides, this method's mean error, and its root-mean-square error in a change, were: density 1% low and 5% (45 cases); Young's modulus 18% low and 21% (29 cases); index 1% high and 3% (34 cases); dielectric constant κ 3% low and 37% (76 cases); Tauc gap 13% low and 23% (31 cases, and 1 with no value). Over amorphous materials of all sorts, they were 1% high and 2% for 50 bond lengths, and 1% high and 13% for 53 coordination numbers. No formation energy or thermal conductivity was compared.", "properties": {"density": {"bar": "met", "least_change_taken_as_resolved": "12%"}, "Young's modulus": {"bar": "missed, with an error in a change of 21% (23% among films), against a bar of 11% and 64% for predicting no change", "least_change_taken_as_resolved": "26%"}, "refractive index": {"bar": "missed, with an error in a change of 4.1% among films, against a bar of 3.5% and 19% for predicting no change", "least_change_taken_as_resolved": "7%"}, "dielectric constant κ": {"bar": "missed, with an error in a change of 37% (45% among films), against a bar of 15% and 90% for predicting no change", "least_change_taken_as_resolved": "45%"}, "Tauc gap": {"bar": "missed, with an error in a change of 23%, against a bar of 9% and 39% for predicting no change", "least_change_taken_as_resolved": "26%"}, "mean bond length": {"bar": "missed, with an error in a change of 2.7% among films, against a bar of 2% and 22% for predicting no change", "least_change_taken_as_resolved": "4%"}, "mean coordination number": {"bar": "missed, with an error in a change of 13% (15% among films), against a bar of 10% and 69% for predicting no change", "least_change_taken_as_resolved": "17%"}}}, "atoms_in_the_cell": {"Al": 24, "B": 4, "O": 62, "Si": 10}, "density_g_per_cm3": 2.782, "youngs_modulus_gpa": 119.642, "mean_coordination": 4.184, "mean_bond_length_angstrom": 1.721, "formation_energy_ev_per_atom": -3.051, "static_dielectric_constant": 6.318, "refractive_index": 1.602, "tauc_gap_ev": 6.122, "bulk_modulus_gpa": 87.8, "shear_modulus_gpa": 46.996, "electronic_dielectric_constant": 2.532, "hse06_gap_between_levels_at_gamma_ev": 5.741, "failures": [], "structure_from_the_learned_potential": {"cubic_cell_side_angstrom": 10.572, "positions_angstrom": {"Al": [[7.203, 1.496, 4.04], [10.503, 7.701, 2.36], [6.856, 2.452, 6.85], [4.554, 10.187, 1.294], [9.257, 10.474, 3.303], [6.504, 10.344, 9.42], [5.746, 7.551, 0.182], [0.815, 4.701, 6.52], [3.547, 8.876, 9.034], [4.356, 3.697, 8.048], [4.875, 2.475, 2.069], [8.738, 6.57, 6.291], [4.527, 0.623, 4.528], [1.695, 9.355, 0.485], [6.585, 4.426, 1.152], [4.054, 5.548, 10.058], [6.014, 5.382, 6.298], [3.09, 2.619, 0.232], [2.357, 6.671, 4.475], [2.251, 4.69, 2.125], [4.59, 8.266, 6.021], [1.171, 6.402, 10.367], [5.102, 8.026, 3.344], [7.376, 1.269, 0.917]], "B": [[10.007, 4.943, 2.878], [9.119, 5.676, 0.691], [8.157, 4.246, 4.719], [2.413, 9.955, 3.211]], "O": [[5.688, 5.733, 0.33], [9.452, 9.038, 2.442], [6.153, 0.017, 0.567], [9.531, 2.843, 9.688], [3.338, 1.862, 4.567], [1.056, 7.189, 3.545], [1.624, 10.008, 2.116], [1.452, 2.861, 10.388], [4.273, 7.369, 9.771], [3.751, 7.734, 4.541], [6.015, 3.945, 7.416], [5.977, 8.891, 4.604], [8.446, 2.092, 7.422], [1.516, 3.528, 5.495], [9.042, 4.428, 3.711], [5.628, 1.329, 3.233], [0.843, 7.827, 0.759], [7.907, 10.494, 4.542], [3.391, 9.506, 0.148], [10.309, 0.6, 8.534], [6.883, 9.717, 6.877], [2.014, 9.776, 4.498], [8.24, 4.655, 0.874], [8.458, 8.06, 5.44], [1.608, 6.763, 8.744], [0.434, 9.404, 6.675], [4.903, 4.672, 5.169], [5.76, 6.436, 3.286], [2.171, 6.04, 6.18], [1.558, 9.471, 9.202], [5.59, 4.074, 2.676], [4.145, 3.667, 9.809], [3.466, 2.595, 7.137], [5.944, 1.282, 5.743], [9.587, 8.711, 8.871], [10.159, 5.723, 6.037], [3.764, 5.42, 8.171], [10.489, 5.138, 10.464], [3.303, 3.367, 1.828], [8.182, 6.701, 7.953], [7.608, 2.988, 4.975], [10.391, 0.464, 4.468], [9.672, 6.085, 2.057], [3.236, 5.467, 3.388], [4.346, 10.112, 6.064], [0.796, 4.141, 8.172], [8.742, 6.853, 0.008], [7.655, 5.271, 5.528], [6.068, 1.273, 8.154], [8.253, 1.205, 2.471], [6.352, 2.69, 0.902], [1.604, 1.039, 6.357], [3.843, 10.062, 3.076], [7.005, 8.467, 9.718], [5.649, 7.018, 6.572], [8.045, 0.78, 9.837], [4.963, 9.836, 8.507], [3.32, 8.066, 7.379], [5.293, 8.458, 1.646], [2.562, 5.595, 0.559], [3.994, 1.294, 0.961], [0.64, 4.411, 2.69]], "Si": [[2.49, 2.319, 5.868], [9.068, 1.589, 8.791], [7.379, 9.2, 5.398], [5.536, 0.136, 7.072], [4.874, 5.167, 3.668], [2.72, 6.565, 7.615], [0.197, 9.653, 8.267], [0.898, 10.468, 5.483], [8.4, 7.643, 9.212], [0.316, 3.71, 9.63]]}}, "structure_relaxed_by_dft": {"cubic_cell_side_angstrom": 10.543, "positions_angstrom": {"Al": [[7.17, 1.496, 4.035], [10.469, 7.691, 2.352], [6.838, 2.453, 6.822], [4.548, 10.148, 1.294], [9.23, 10.466, 3.289], [6.486, 10.309, 9.385], [5.745, 7.516, 0.182], [0.817, 4.69, 6.485], [3.536, 8.845, 9.016], [4.354, 3.674, 8.032], [4.854, 2.454, 2.055], [8.721, 6.556, 6.27], [4.514, 0.601, 4.502], [1.69, 9.333, 0.488], [6.565, 4.4, 1.16], [4.046, 5.529, 10.032], [6.002, 5.379, 6.308], [3.065, 2.6, 0.228], [2.355, 6.652, 4.46], [2.25, 4.679, 2.122], [4.575, 8.25, 6.01], [1.167, 6.39, 10.339], [5.104, 7.999, 3.336], [7.355, 1.261, 0.907]], "B": [[9.981, 4.927, 2.877], [9.084, 5.658, 0.703], [8.13, 4.24, 4.71], [2.4, 9.929, 3.199]], "O": [[5.668, 5.704, 0.345], [9.409, 9.021, 2.435], [6.139, 0.008, 0.564], [9.475, 2.852, 9.647], [3.328, 1.843, 4.534], [1.061, 7.175, 3.524], [1.603, 10.003, 2.108], [1.428, 2.846, 10.353], [4.278, 7.339, 9.733], [3.755, 7.704, 4.528], [6.013, 3.944, 7.412], [5.964, 8.881, 4.594], [8.43, 2.065, 7.369], [1.523, 3.524, 5.461], [9.015, 4.412, 3.708], [5.611, 1.3, 3.206], [0.83, 7.813, 0.756], [7.893, 10.478, 4.536], [3.386, 9.445, 0.166], [10.298, 0.606, 8.53], [6.86, 9.703, 6.872], [2.007, 9.743, 4.49], [8.22, 4.624, 0.893], [8.45, 8.05, 5.434], [1.597, 6.745, 8.716], [0.426, 9.376, 6.655], [4.892, 4.664, 5.179], [5.769, 6.408, 3.289], [2.166, 6.023, 6.155], [1.566, 9.441, 9.177], [5.574, 4.041, 2.683], [4.125, 3.651, 9.785], [3.476, 2.582, 7.1], [5.925, 1.281, 5.715], [9.562, 8.688, 8.853], [10.135, 5.707, 5.985], [3.755, 5.396, 8.146], [10.454, 5.132, 10.43], [3.291, 3.351, 1.82], [8.176, 6.662, 7.931], [7.566, 2.989, 4.965], [10.361, 0.482, 4.455], [9.642, 6.077, 2.061], [3.236, 5.449, 3.382], [4.322, 10.088, 6.044], [0.781, 4.131, 8.132], [8.686, 6.832, 0.019], [7.631, 5.268, 5.521], [6.04, 1.296, 8.132], [8.228, 1.216, 2.461], [6.322, 2.673, 0.888], [1.601, 1.042, 6.344], [3.833, 10.015, 3.063], [6.976, 8.444, 9.666], [5.644, 7.017, 6.577], [8.018, 0.773, 9.797], [4.933, 9.829, 8.489], [3.31, 8.048, 7.357], [5.295, 8.424, 1.642], [2.557, 5.585, 0.561], [3.968, 1.274, 0.948], [0.644, 4.394, 2.678]], "Si": [[2.491, 2.312, 5.837], [9.043, 1.584, 8.754], [7.364, 9.186, 5.393], [5.503, 0.154, 7.054], [4.869, 5.147, 3.672], [2.715, 6.545, 7.591], [0.203, 9.626, 8.248], [0.894, 10.442, 5.469], [8.375, 7.619, 9.187], [0.298, 3.706, 9.593]]}}, "run_times": ["melt and quench on the learned potential PET-MAD-S 1.6 (with VASP's single points, to correct its pressure), 6 runs (98 to 100 atoms): 4,130 to 4,429 s each on 4 vCPUs (AMD EPYC).", "r²SCAN+rVV10 relaxation in VASP, 6 runs (98 to 100 atoms): 281 to 1,185 s each on 16 vCPUs (AMD EPYC, Intel Xeon).", "r²SCAN response to a field in VASP, 4 runs (98 to 100 atoms): 886 to 1,063 s each on 16 vCPUs (AMD EPYC).", "r²SCAN+rVV10 force constants in VASP, 4 runs (98 to 100 atoms): 498 to 655 s each on 16 vCPUs (AMD EPYC, Intel Xeon).", "r²SCAN+rVV10 elastic constants in VASP, 6 runs (98 to 100 atoms): 412 to 869 s each on 16 vCPUs (AMD EPYC, Intel Xeon).", "HSE06 levels in VASP, 4 runs (98 to 100 atoms): 75 to 205 s each on 16 vCPUs (AMD EPYC, Intel Xeon).", "r²SCAN optical spectrum in VASP, 4 runs (98 to 100 atoms): 246 to 509 s each on 16 vCPUs (AMD EPYC, Intel Xeon)."]}